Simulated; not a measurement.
{"fragment": "SiH2I", "formula": "SiH2I", "covered_by": "acac*, 4 in the cell, or 2.6 a nm²", "abbreviations": {"acac": "acetylacetonate, C5H7O2"}, "face": "CoSi(100)", "about": "Part of a network of reactions for the thermal atomic layer deposition of CoSi on itself. The slab was cut from the crystal at rev-vdW-DF2's lattice (a = 4.419 Å), and is 7.5 Å thick, with its lowest 50% of atoms held and Co and Si outermost. In rev-vdW-DF2 it had the lowest surface energy, by only 1 to 3%, of 29 endings of 6 low-index faces that aren't polar, each in its smallest cell, at chemical potentials midway between those of the film's equilibria with its two neighbouring solids. In rev-vdW-DF2's tests of this slab with Cl, CO and an adatom, a finer k-mesh than the energies' moved an energy of adsorption by up to 0.008 eV (0.5%), a wider cell (where the site was the same) by 0.005 eV (0.3%), and more held layers by 0.01 eV (0.7%), where the percentages are of those energies' mean size. The clean slab has no moment in rev-vdW-DF2, but r²SCAN+rVV10 has a magnetic state that is 20 meV an atom lower, which isn't used.", "method": "Plane-wave PAW DFT in our DFT code. rev-vdW-DF2 made the structures and vibrations, from starts that learned potentials proposed, and r²SCAN+rVV10, optB88-vdW and RPBE are single points on those structures. optB88-vdW is close kin to rev-vdW-DF2, so their agreement shows little. RPBE has no dispersion, so it binds large fragments too weakly, to the slab and to each other. A star marks what is adsorbed. Energies are electronic, with no zero-point energy unless they say so. PET-MAD ran with D3 dispersion. The slab is Co64Si64, with its lowest 64 atoms held, in a cell of 1.56 nm² by 25 Å, with a dipole correction. Its k-mesh is 2×2 shifted for structures and 2×2 shifted for energies, which are extrapolated from a Gaussian smearing of 0.2 eV. Each energy had a search for lower electronic states. rev-vdW-DF2's also tested for a magnet, and the other methods have spin only where it found one. In a bond or a structure the slab's atoms are marked (s) and the layer's (l), and z is from the slab's highest atom under the layer alone. Atoms count as bonded within 1.22 times the sum of their covalent radii plus 0.1 Å, and hollows of different stacking aren't told apart. Wavenumbers are with the slab held still, so by the reduced mass the stretch of a bond to one of its atoms is too low, by up to about half where that atom is much the lighter. The layer is held still too, so the stretch of a heavy atom's bond to one of its light atoms can be several times too low. The layer's copies are spectators, and whatever the equation names is added to them. Every structure has that same count, which stay whole on the slab but are arranged anew, and its energy is taken against the layer alone, as its own search arranged it, which needn't be the lowest way. What is added can squeeze the spectators into the rest of a small cell, which can cost more than on a wide face at this coverage. Only a metal atom that is added, bare or in a complex, may bond to spectators, and not if one of its ligands is their like. Any other bond to one counts as another species, and so as another step. Whether such a layer would form, or last at a process's temperature, isn't tested here.", "the_layer_alone_in_rev-vdW-DF2": {"copies_by_their_bonds": {"C to 1 Co (×3); O to 1 Si (×2)": 1, "C to 1 Co (×2); O to 1 Si (×2)": 1, "C to 1 Co; C to 1 Co and 1 Si; O to 1 Si (×2)": 1, "O to 1 Co; O to 1 Si": 1}}, "known_errors": ["Against 9 binding energies of H, O and small molecules on Ru, Rh and Ir, derived from measurements, the mean absolute error was 0.33 eV (29% of the mean size) in rev-vdW-DF2, 0.49 (43%) in r²SCAN+rVV10, 0.33 (29%) in optB88-vdW and 0.29 (25%) in RPBE. In rev-vdW-DF2, all of them were too strong. RPBE's error is mostly that of NH₃ and two alkanes, which it binds too weakly or not at all. In rev-vdW-DF2, 7 differences between them of over 0.2 eV (0.61 on average) were 25% off, and 100% had the right sign. So rev-vdW-DF2 missed our pass mark (0.2 eV and 25%, with differences under 50% off and 85% right in sign). Trends between faces are barely tested. No measured case had a halogen, a precursor or a large ligand, or was on Mo or a compound.", "That check is of clean faces. Among spectators only two values were checked, water's binding among O on Ru and CO's barrier to burning among O on Rh (with 0.44 of a layer, against the measured 0.5), and the mean absolute error was 0.18 eV (20% of the mean size) in rev-vdW-DF2, 0.33 (37%) in r²SCAN+rVV10, 0.18 (21%) in optB88-vdW and 0.27 (30%) in RPBE. These are too few for a pass.", "A lower arrangement may exist. A fragment that is no step's reactant has seldom had such a start.", "Of 161 random states and tops on covered faces, a search twice as long from another seed found one lower by over 0.1 eV for 29 (18%), by 1.12 eV at most, and only a higher one for 25. It found one for 1 of the 2 that had none.", "In 14 random cases with no spin in the narrower cells, VASP's r²SCAN+rVV10 gave the saddles' heights over their two ends within 0.008 eV of this program's on average (1.0% of their mean size), and 0.04 eV at worst."], "search": "The learned potential PET-MAD relaxed 72 starts, and then 48 changes to the lowest. Some were set aside, as it bonded to a spectator (5 starts); it broke up (3 starts). Another learned potential relaxed the lowest again. DFT relaxed 4 of the proposed structures.", "reaction": "SiH4(g) + HI(g) → SiH2I* + 1.5 H2(g)", "its_energy_eV": {"covered": {"rev-vdW-DF2": -1.33, "r²SCAN+rVV10": -1.42, "optB88-vdW": -1.4, "RPBE": -0.87, "range": "0.55 eV, 44% of their mean size (0.09 eV without RPBE)", "signs": "agree"}, "clean": {"rev-vdW-DF2": -2.73, "r²SCAN+rVV10": -3.03, "optB88-vdW": -2.54, "RPBE": -1.78}}, "rise_from_the_clean_face_eV": {"rev-vdW-DF2": 1.4, "r²SCAN+rVV10": 1.6, "optB88-vdW": 1.14, "RPBE": 0.91, "range": "0.69 eV, 55% of their mean size (0.46 eV without RPBE)", "signs": "agree"}, "in_rev-vdW-DF2": {"bonded": "Si to 2 Co and 2 Si; H to 1 Co; I to 1 Co and 1 Si", "bonded_on_the_clean_face": "Si to 2 Co and 2 Si; H to 1 Co; I to 1 Co and 1 Si", "bonds_to_the_slab_Å": {"Si1–Co(s)": [2.21, 2.25], "Si1–Si(s)": [2.59, 2.91], "H3–Co(s)": [1.56], "I4–Co(s)": [2.68], "I4–Si(s)": [2.95]}, "own_bonds_Å": {"Si1–H2": 1.49, "Si1–H3": 1.74, "Si1–I4": 2.82}, "bader_charge_e": 0.03, "bader_charges_e": {"Si1": 1.38, "H2": -0.61, "H3": -0.41, "I4": -0.33}, "work_function_eV": {"the_layer_alone": 3.63, "with_it": 3.45}, "wavenumbers_cm-1": "56 71 97 179 249 339 444 635 649 968 1785 2176", "to_the_nearest_spectators_Å": ["H3–H(l) 2.18", "Si1–O(l) 3.13", "I4–O(l) 3.15"], "structure_Å": "Si1 0.00 0.00 1.18; H2 0.15 -0.72 2.47; H3 -1.63 0.55 1.38; I4 1.20 2.30 2.27; Co(s) 0.73 -0.28 -0.93; Si(s) -0.37 1.99 -0.92; Si(s) -0.93 -1.99 -0.20; Co(s) -1.75 0.27 -0.15; Si(s) 2.37 1.25 -0.22; Co(s) 1.34 3.32 -0.21; H(l) -1.89 1.25 3.43; O(l) 1.74 -2.54 1.76; O(l) -0.97 4.51 1.70"}, "notes": ["Some of the clean face's values are from a cell of another width."], "run_times": ["a search for a fragment's layers with the learned potential PET-MAD (268 atoms): 9,609 s on 16 vCPUs (AMD EPYC).", "anneals by molecular dynamics, and relaxations with a learned potential, and not DFT (184 atoms): 136 s on one shared H100.", "relaxations with a learned potential, and not DFT, 2 runs (184 to 188 atoms): 2 s each on one shared H100.", "rev-vdW-DF2 relaxation of a slab in our DFT code, 8 runs (184 to 188 atoms): 293 to 1,922 s each on 16 vCPUs (AMD EPYC, Intel Xeon).", "rev-vdW-DF2 single point on a slab in our DFT code, with a search for lower electronic states, 4 runs (184 to 188 atoms): 63 to 2,833 s each on 16 vCPUs (AMD EPYC, Intel Xeon).", "a search for a fragment's poses with the learned potential PET-MAD (132 atoms): 413 s on 16 vCPUs (Intel Xeon).", "a search for a fragment's poses among spectators with the learned potential PET-MAD (188 atoms): 2,411 s on 16 vCPUs (Intel Xeon).", "r²SCAN+rVV10 single point on a slab in our DFT code, with a search for lower electronic states, 2 runs (184 to 188 atoms): 225 to 364 s each on 16 vCPUs (AMD EPYC, Intel Xeon).", "optB88-vdW single point on a slab in our DFT code, with a search for lower electronic states, 2 runs (184 to 188 atoms): 69 to 78 s each on 16 vCPUs (AMD EPYC).", "RPBE single point on a slab in our DFT code, with a search for lower electronic states, 2 runs (184 to 188 atoms): 103 to 105 s each on 16 vCPUs (Intel Xeon).", "rev-vdW-DF2 force constants of an adsorbate by finite differences in our DFT code (188 atoms): 981 s on 16 vCPUs (Intel Xeon)."]}